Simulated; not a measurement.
{"formula": "CdP2", "space_group": "I4_122", "property": "self-trapping of a carrier as a small polaron", "of": {"carrier": "electron"}, "method": {"name": "r²SCAN supercell at one k-point, searched from several distortions in PBEsol, with the carrier's self-interaction avoided by taking its energy from an orbital of the distorted, neutral cell and its forces from a run with a twentieth of it", "program": "VASP 6.6.1, with our DFT code for the permittivities", "known_error": "In 34 cases in oxides and halides, of which only three were free holes, it agreed with measurement on whether a carrier traps itself."}, "notes": ["A starting distortion around a single atom was calculated for Cd, and for no other element."], "structure": {"cell": {"a": 7.75, "c": 4.481}, "sites": [["Cd", "4a", 0, 0, 0], ["P", "8f", 0.4234, 0.25, 0.125]], "relaxed_in": "r²SCAN", "starting_structure": "a calculated one from the Alexandria database"}, "values": {"trapping_energy_eV": 0.0}, "ground_state": {"method": "r²SCAN", "program": "our DFT code", "energy_above_hull_meV_per_atom": 20, "magnetic_order": "none"}, "notes_on_the_results": {"notes": ["The supercell has 48 atoms, and its images lie 11.0 Å apart. In that cell, at one mean-value k-point, away from Γ, VASP relaxed two starting distortions with PBEsol, in which none bound the electron, and then the likeliest of them with r²SCAN. In r²SCAN, at that k-point, the undistorted cell's lowest empty orbital is 55% on Cd and 45% on P, counting only what lies within spheres about the atoms, which would miss much of it if it is s-like.", "No self-trapped electron was found. From the likeliest starting structure it spread too far to count as localised in both functionals, even when the forces that it exerts on the atoms were artificially increased. So the trapping energy is given as 0. A large polaron, wider than the cell, isn't ruled out.", "The remaining notes are on the crystal's structure and ground state.", "The crystal lies 20 meV per atom above another structure of this formula, one from the Materials Project in space group P4_12_12.", "At its size, the gap in r²SCAN is typically 20 to 40% too narrow, by our tests, and can be under half the real one."]}, "run_times": {"this_property": ["Our DFT code, r²SCAN single point (6 atoms, 81 k-points): 5 s on 4 vCPUs (AMD EPYC).", "Our DFT code, r²SCAN DFPT Γ-point phonons, permittivity and Born charges with their ground state (6 atoms, 108 k-points, 9×9×9 k-mesh for the density and further k-points of its own for the field's response): 92 s on 4 vCPUs (AMD EPYC)."]}}